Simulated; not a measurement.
{"formula": "La3Au2Ga4", "space_group": "C2/m", "property": "Mössbauer parameters", "of": {"nucleus": "197Au"}, "method": {"name": "r²SCAN", "program": "dft", "known_error": "Those of linear gold(I) were 11 to 38% too small, and those of square-planar gold(III) up to 1.9 mm/s off, most of all where the measured one is near zero."}, "notes": ["Spin–orbit coupling is left out, which can move the gradients at and beside Au. In our tests it moved some heavy elements' by next to nothing, and Bi's in Bi₂Se₃ by over half.", "The line was fitted to shifts from −1.47 to +2.45 mm/s, so one outside that range may be further off."], "structure": {"cell": {"a": 11.247, "b": 4.588, "c": 8.732, "beta": 109.98}, "sites": [["La", "2a", 0, 0, 0], ["La", "4i", 0.3266, 0, 0.3449], ["Au", "4i", 0.3978, 0, 0.7277], ["Ga", "4i", 0.0255, 0, 0.3637], ["Ga", "4i", 0.2575, 0, 0.9223]], "relaxed_in": "r²SCAN", "starting_structure": "a calculated one from the Alexandria database"}, "values": {"sites": {"Au": {"isomer_shift_mm_per_s": null, "quadrupole_splitting_mm_per_s": 4.89, "Vzz_1e21_V_per_m2": 46.0, "asymmetry": 0.11, "Vzz_axis": "at 90° to its shortest bond (to Ga)"}}}, "ground_state": {"method": "r²SCAN", "program": "dft", "energy_above_hull_meV_per_atom": 39, "magnetic_order": "none"}, "notes_on_the_results": {"notes": ["The parameters are for atoms at rest. Velocities are for the γ ray of 77.3 keV. The splitting has the sign of eQVzz, for the ground level's tabulated quadrupole moment Q of +547 mb (Stone, IAEA, INDC(NDS)-0833, 2021).", "At Au the isomer shift comes out as +4.91 mm/s.", "By Löwdin's projections in the DFT code, Au's d orbitals hold 9.53 electrons, and dxy + dx²−y² − (dxz + dyz)/2 − dz² is −0.04, with z along the axis of Vzz. These counts move charge from anions to cations, so they compare only between sites with like neighbours, and to about 0.03 electron. A positive imbalance makes Vzz more positive, but uneven p orbitals, which aren't counted, often outweigh it.", "The isomer shift is against a source in Pt, from the density at the nucleus by a straight line that is fitted to the measured shifts of 12 sites. It misses those by nearly a fifth of their range, so the shift isn't given as a value."]}, "run_times": {"this_property": ["r²SCAN single point with electric field gradients (9 atoms, 1,920 k-points): 49 s on 16 vCPUs (Intel Xeon).", "r²SCAN single point with electric field gradients on a coarser k-mesh as a check (9 atoms, 972 k-points): 2.0 min on 4 vCPUs (Intel Xeon).", "r²SCAN single point (9 atoms, 480 k-points): 19 s on 16 vCPUs (AMD EPYC).", "Together these used 26 vCPU-minutes."]}}